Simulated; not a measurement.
{"formula": "La4Ga2O9", "space_group": "P2_1/c", "property": "effective masses", "method": {"name": "r²SCAN without spin–orbit coupling or phonons, as the bare bands' conductivity masses, averaged over each edge's carriers at 300 K", "program": "The DFT code and BoltzTraP2 26.3.1", "known_error": "We have no test on bands as narrow as its holes', whose masses depend strongly on the functional, and whose real carriers often hop as small polarons, while in our tests the electrons' masses of 12 semiconductors were 8% off HSE06's."}, "notes": ["A carrier's mass is the harmonic mean over directions.", "The distance to the next band is the least at one k-point, among the states within 0.1 eV of the edge.", "A density-of-states mass gives the effective density of states at 300 K, and can lie under the conductivity mass where a band isn't parabolic.", "The remaining notes are on the crystal's structure and ground state.", "The gap in r²SCAN is typically 20 to 30% too narrow, by our tests."], "values": {"electron_mass_mₑ": 0.57, "electron_masses_by_direction_mₑ": {"at 2° from a": 0.56, "along b": 0.57, "at 2° from the normal to the ab plane": 0.58}, "electron_density_of_states_mass_mₑ": 0.55, "effective_density_of_conduction_states_at_300_K_per_cm3": 1e+19, "conduction_bottom_at": "Γ", "distance_to_the_next_conduction_band_eV": 0.68, "hole_mass_mₑ": 15, "hole_masses_by_direction_mₑ": {"at 28° from c": 13, "along b": 16, "at 28° from the normal to the bc plane": 18}, "hole_density_of_states_mass_mₑ": 14, "effective_density_of_valence_states_at_300_K_per_cm3": 1.3e+21, "valence_top_at": "Γ", "distance_to_the_next_valence_band_eV": 0.0}, "structure": {"cell": {"a": 7.985, "b": 11.212, "c": 11.615, "beta": 109.49}, "sites": [["La", "4e", 0.0222, 0.0982, 0.2867], ["La", "4e", 0.1665, 0.6233, 0.5734], ["La", "4e", 0.336, 0.1242, 0.915], ["La", "4e", 0.4745, 0.5847, 0.1915], ["Ga", "4e", 0.1537, 0.1894, 0.6185], ["Ga", "4e", 0.2787, 0.6922, 0.8704], ["O", "4e", 0.0707, 0.0094, 0.8992], ["O", "4e", 0.0659, 0.7479, 0.883], ["O", "4e", 0.1369, 0.2281, 0.4626], ["O", "4e", 0.2039, 0.037, 0.6776], ["O", "4e", 0.2675, 0.7194, 0.2333], ["O", "4e", 0.2769, 0.5365, 0.8237], ["O", "4e", 0.285, 0.2182, 0.2487], ["O", "4e", 0.4246, 0.0017, 0.105], ["O", "4e", 0.4234, 0.7329, 0.0222]], "relaxed_in": "r²SCAN", "starting_structure": "a measured one from the Crystallography Open Database"}, "ground_state": {"method": "r²SCAN", "program": "dft", "energy_above_hull_meV_per_atom": 0, "magnetic_order": "none"}, "run_times": {"this_property": ["r²SCAN single point with band energies, 5 runs (60 atoms, 12 k-points): from 33 s (bands at 22 k-points) to 6.7 min (bands at 320 k-points) on 16 vCPUs (AMD EPYC), summing to 21 min.", "BoltzTraP2, band interpolation and Boltzmann transport (60 atoms, 27 bands, 322 irreducible k-points): 5 s on 4 vCPUs (AMD EPYC).", "Together these used 5.5 vCPU-hours."]}}